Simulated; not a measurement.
{"formula": "K2LiBO3", "space_group": "C2", "property": "Seebeck coefficient against doping and temperature", "of": {"carriers": "holes"}, "method": {"name": "Boltzmann equation at a constant relaxation time, on r²SCAN's bands with spin–orbit coupling", "program": "The DFT code and BoltzTraP2 26.3.1", "known_error": "In our only tests with gaps over 1 eV in r²SCAN, on three oxides and TiCoSb, whose gaps reach 2.2 eV, it fell short of all 14 measured coefficients, typically by a third."}, "notes": ["BoltzTraP2 interpolated the bands from 142 k-points that symmetry leaves distinct, and misses further points near the edges by about 1 meV.", "Each mass is that of one parabolic band with as many holes and the same conductivity or Seebeck coefficient.", "The values without an axis are for grains of all orientations side by side. In so low a symmetry the axes are the conductivity's principal ones, which are found anew at each doping and temperature.", "While one sign of carrier conducts, the coefficient depends on how the relaxation time changes with energy, and not on its length. The second set of values has scattering in proportion to the density of states, which in doped crystals missed measurements by more, nearly always falling short, and sometimes had the wrong sign.", "Doping only moves the Fermi level in the static crystal's bands, which is crude at 10²¹ per cm³. Phonon drag and polarons are left out, and whether the crystal can be so doped or so heated isn't calculated.", "The remaining notes are on the crystal's structure and ground state.", "The gap in r²SCAN is typically 20 to 30% too narrow, by our tests."], "caution": "Some of these results are doubtful; see the notes after them.", "structure": {"cell": {"a": 8.718, "b": 6.062, "c": 7.329, "beta": 102.9}, "sites": [["K", "2a", 0, 0, 0], ["K", "2b", 0, 0.1625, 0.5], ["K", "4c", 0.1741, 0.6646, 0.6764], ["Li", "4c", 0.1354, 0.4066, 0.9687], ["B", "4c", 0.1477, 0.6389, 0.2166], ["O", "4c", 0.0674, 0.4374, 0.2116], ["O", "4c", 0.13, 0.8072, 0.3351], ["O", "4c", 0.2409, 0.6661, 0.0856]], "relaxed_in": "r²SCAN", "starting_structure": "a measured one from the Crystallography Open Database"}, "values": {"net_doping_per_cm3": [1e+18, 1e+19, 1e+20, 1e+21], "seebeck_coefficient_microvolt_per_K": {"300 K": [796, 597, 398, 196], "600 K": [822, 624, 425, 223], "900 K": [840, 641, 442, 241]}, "seebeck_coefficient_with_scattering_by_density_of_states_microvolt_per_K": {"300 K": [795, 597, 399, 202], "600 K": [842, 644, 445, 246], "900 K": [862, 664, 466, 266]}, "seebeck_coefficient_by_axis_microvolt_per_K": {"best conducting": {"300 K": [795, 597, 398, 194], "600 K": [807, 609, 410, 205], "900 K": [815, 616, 417, 214]}, "second": {"300 K": [792, 594, 396, 201], "600 K": [865, 666, 468, 272], "900 K": [888, 690, 491, 330]}, "third": {"300 K": [806, 608, 410, 216], "600 K": [911, 713, 515, 320], "900 K": [927, 729, 530, 292]}}, "conductivity_over_relaxation_time_1e18_per_ohm_m_s": {"300 K": [0.0026, 0.026, 0.26, 2.5], "600 K": [0.0018, 0.018, 0.18, 1.7], "900 K": [0.0014, 0.014, 0.14, 1.3]}, "conductivity_over_relaxation_time_by_axis_1e18_per_ohm_m_s": {"best conducting": {"300 K": [0.0067, 0.067, 0.67, 6.4], "600 K": [0.0043, 0.043, 0.43, 4.0], "900 K": [0.003, 0.03, 0.3, 2.8]}, "second": {"300 K": [0.00071, 0.0071, 0.071, 0.64], "600 K": [0.00058, 0.0058, 0.058, 0.56], "900 K": [0.00055, 0.0055, 0.055, 0.56]}, "third": {"300 K": [0.00044, 0.0044, 0.044, 0.41], "600 K": [0.00046, 0.0046, 0.046, 0.47], "900 K": [0.00055, 0.0055, 0.055, 0.55]}}, "fermi_level_below_the_valence_band_top_eV": {"300 K": [-0.19, -0.13, -0.07, -0.01], "600 K": [-0.42, -0.3, -0.19, -0.06], "900 K": [-0.66, -0.49, -0.31, -0.12]}, "conductivity_mass_in_electron_masses": {"300 K": [11, 11, 11, 11], "600 K": [16, 16, 16, 17], "900 K": [20, 21, 21, 22]}, "seebeck_mass_in_electron_masses": {"300 K": [10, 10, 10, 9.3], "600 K": [6.4, 6.4, 6.3, 5.9], "900 K": [4.9, 4.9, 4.8, 4.5]}, "highest_power_factor_over_relaxation_time_1e10_W_per_m_K2_s": {"300 K": 9.5, "600 K": 8.4, "900 K": 7.6}, "doping_at_that_power_factor_per_cm3": {"300 K": 1e+21, "600 K": 1e+21, "900 K": 1e+21}, "seebeck_coefficient_at_that_power_factor_microvolt_per_K": {"300 K": 196, "600 K": 223, "900 K": 241}, "gap_of_these_bands_eV": 4.48}, "ground_state": {"method": "r²SCAN", "program": "dft", "energy_above_hull_meV_per_atom": 0, "magnetic_order": "none"}, "notes_on_the_results": {"notes": ["The holes are so heavy that they may hop rather than move in bands, which the calculation assumes.", "The bands have a gap of 4.48 eV, against a gap of 4.48 eV without spin–orbit coupling.", "Within 0.3 eV of their top, the valence bands have maxima at the zone-boundary point k = (1, 0, 0) (one valley) and at Γ (one valley, 0.11 eV lower). Here k is in the reciprocal axes of the conventional cell. Valleys with a barrier of under 15 meV between them count as one.", "The highest power factor is sought among the dopings of 10¹⁷ to 10²¹ per cm³ that give the coefficient the carriers' own sign, and leave the Fermi level within 0.5 eV of the gap. At 300, 600 and 900 K it is still rising at one of those limits."]}, "run_times": {"this_property": ["r²SCAN+SOC single point with band energies, 3 runs (14 atoms, 48 k-points): from 15 s (bands at 42 k-points) to 23 s (bands at 74 k-points) on 16 vCPUs (AMD EPYC), summing to 56 s.", "BoltzTraP2, band interpolation and Boltzmann transport (14 atoms, 16 bands, 142 irreducible k-points): 7 s on 4 vCPUs (AMD EPYC).", "BoltzTraP2, band interpolation and search for valleys (14 atoms, 16 bands, 142 irreducible k-points): 3 s on 4 vCPUs (AMD EPYC).", "Together these used 16 vCPU-minutes."]}}